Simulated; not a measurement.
{"formula": "Zr2Pd2InSb", "space_group": "I-42d", "property": "electronic permittivity and Born charges", "method": {"name": "HSE06 perturbation theory, with the ions held, on the structure from r²SCAN", "program": "dft", "known_error": "In our tests of HSE06 on 19 crystals without moments, the electronic permittivity was typically 2% from the measured one, and at worst 35% too low."}, "notes": ["The structure's stability wasn't tested in HSE06.", "The values leave out spin–orbit coupling.", "The remaining notes are on the crystal's structure and ground state.", "In an intermetallic compound, boride, carbide or silicide of a transition metal, the gap in r²SCAN can be too wide as well as too narrow."], "caution": "Some of these results are doubtful; see the notes after them.", "structure": {"cell": {"a": 6.351, "c": 12.755}, "sites": [["Zr", "8c", 0, 0, 0.2455], ["Pd", "8d", 0.2559, 0.25, 0.125], ["In", "4a", 0, 0, 0], ["Sb", "4b", 0, 0, 0.5]], "relaxed_in": "r²SCAN", "starting_structure": "a calculated one from the Open Quantum Materials Database"}, "values": {"electronic_permittivity": null, "refractive_index": null, "principal_refractive_indices": null, "birefringence": null, "reflectance_below_the_gap": null, "electronic_polarisability_Å3_per_formula_unit": null, "electronic_permittivity_tensor": null, "born_charges_e": null}, "ground_state": {"method": "r²SCAN", "program": "dft", "energy_above_hull_meV_per_atom": 0, "magnetic_order": "none"}, "notes_on_the_results": {"notes": ["The numbers that follow are only as calculated, and are too unsure to count as results. The response to a field didn't converge with the k-points of our usual mesh, and no finer one was run.", "Electronic permittivity ε∞, with the ions held: 17.35 in the plane of a and b and 17.20 along c, with a mean of 17.30. Well below the gap and above the vibrations, the mean gives a refractive index of 4.159, and the birefringence is 0.018, with the lower index for a field along c.", "Born charges in e, as means over directions: Zr +2.85 (principal values +2.42, +2.82 and +3.31), Pd −3.42 (principal values −3.76, −3.44 and −3.04), In +0.56, Sb +0.58.", "Where the gap without exact exchange is narrow or closed, as it is here, HSE06's electronic permittivity can be far off."]}, "run_times": {"this_property": ["HSE06 single point (12 atoms, 32 k-points): 54 s on 16 vCPUs (Intel Xeon).", "HSE06 DFPT permittivity and Born charges with their ground state (12 atoms, 32 k-points): 10 min on 32 vCPUs (Intel Xeon).", "Together these used 5.6 vCPU-hours."]}}